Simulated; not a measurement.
{"formula": "NaBaRu2O8", "space_group": "C2/m", "property": "band gap", "method": {"name": "HSE06, without phonons or spin–orbit coupling", "program": "dft", "known_error": "In our tests HSE06 left no gap in two magnets that are measured to have one of about 1 eV or more."}, "notes": ["The calculation keeps the crystal's symmetry, so it could miss a gap that needs orbitals or charges to order, or atoms to pair.", "Spin–orbit coupling, which is left out, can open a gap in a partly filled 4d or 5d shell.", "An atomic sphere holds only a third to three quarters of a 4d or 5d ion's spin.", "The remaining notes are on the crystal's structure and ground state.", "Without a U, r²SCAN can turn an insulating oxide or halide with moments into a metal.", "r²SCAN can give a metal moments that are too large, or that the real one lacks, and can choose the wrong order."], "caution": "The crystal's structure or ground state is in some doubt; see the notes after the results.", "values": {"band_gap_eV": 0.0, "sizes_of_the_largest_moments_within_atomic_spheres_μB": {"Ru": 0.64, "O": 0.15}}, "structure": {"cell": {"a": 10.774, "b": 7.519, "c": 5.149, "beta": 109.67}, "sites": [["Na", "2a", 0, 0, 0], ["Ba", "2d", 0, 0.5, 0.5], ["Ru", "4i", 0.2012, 0, 0.6949], ["O", "4i", 0.2005, 0, 0.3546], ["O", "4i", 0.3676, 0, 0.8979], ["O", "8j", 0.1168, 0.1857, 0.7524]], "relaxed_in": "r²SCAN", "starting_structure": "a calculated one from the Alexandria database"}, "ground_state": {"method": "r²SCAN", "program": "dft", "energy_above_hull_meV_per_atom": 73, "band_gap_eV": 0.0, "magnetic_order": "antiferromagnetic", "kind_of_order_is_decided_in_this_method": false}, "notes_on_the_results": {"notes": ["The bands touch, cross or nearly do, so any gap is under 0.05 eV.", "The band edges aren't followed once the gap has closed, so how far the bands overlap or have crossed is unknown.", "The remaining notes are on the crystal's structure and ground state.", "The magnetic order is undecided, since the lowest states are too close to rank with confidence.", "The ground state's Fermi level lies about 0.2 eV below a gap of about 0.5 eV, with 2 holes between them for every 24 atoms.", "The ground state leaves out spin–orbit coupling, which is strong on Ru, and can change or remove the moments, and with them the order and any gap."]}, "run_times": {"this_property": ["HSE06 single point with band energies (24 atoms, 45 k-points, bands at 10 k-points, spin-polarised): 63 s on 16 vCPUs (AMD EPYC).", "HSE06 single point with band energies (24 atoms, 45 k-points, bands at 10 k-points, spin-polarised): 72 s on 32 vCPUs (Intel Xeon).", "PBEsol+U single point, 4 runs (24 atoms, 9 k-points, spin-polarised): 14 to 24 s each on 4 vCPUs (Intel Xeon), summing to 69 s.", "PBEsol+U search for the lowest filling of the orbitals (24 atoms, 9 k-points, spin-polarised, light settings): 1.7 min on 4 vCPUs (Intel Xeon).", "Together these used 67 vCPU-minutes."]}}